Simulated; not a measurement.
{"formula": "RbCeGeS4", "space_group": "P2_1/m", "property": "magnetic ground state among collinear orders", "method": {"name": "r²SCAN+rVV10", "program": "dft", "known_error": "On compounds of Ce, Yb and the actinides in our tests, it told rightly whether a magnet has a net moment or is an antiferromagnet in 29 of 41, and gave moments to 30 of 43 that have no magnetic order. Its competing phases and elements may have used any of our builds. Put on one zero, their energies agreed within 0.13 meV per atom in nine of ten, but about one magnetic run in fifty ended in another state."}, "notes": ["The moments are spins alone, and a site's is that within a sphere whose radius is about 0.4 of its atom's shortest bond.", "r²SCAN leaves the 4f electron of trivalent Ce at the Fermi level, which can make an insulator a metal. A partly filled 4f shell has several states in r²SCAN, and a calculation can end in one that is up to 0.1 eV per atom above the lowest.", "The moment on Ce is the spin alone, without the orbital moment, which opposes the spin and is usually larger."], "caution": "Some of these results are doubtful; see the notes after them.", "structure": {"cell": {"a": 6.606, "b": 6.65, "c": 8.956, "beta": 108.07}, "sites": [["Rb", "2e", 0.234, 0.25, 0.4368], ["Ce", "2e", 0.2637, 0.25, 0.9465], ["Ge", "2e", 0.7122, 0.25, 0.8193], ["S", "2e", 0.9101, 0.25, 0.0699], ["S", "2e", 0.9092, 0.25, 0.663], ["S", "4f", 0.4915, 0.5077, 0.7829]], "relaxed_in": "r²SCAN+rVV10", "starting_structure": "a calculated one from the Alexandria database"}, "values": {"magnetic_order": "antiferromagnetic", "kind_of_order_is_decided_in_this_method": true, "net_moment_μB_per_formula_unit": 0.0, "site_moments_μB": {"Ce": [0.99, -0.99]}, "list_of_orders": [{"order": "the ground state's order (spins opposed in half of the Ce–Ce pairs at 4.46 Å, half at 5.12 Å, all at 6.61 Å, all at 6.65 Å and half at 8.36 Å)", "energy_meV_per_magnetic_atom": -3.6}, {"order": "spins opposed in half of the Ce–Ce pairs at 4.46 Å, half at 5.12 Å, none at 6.61 Å, all at 6.65 Å and half at 8.36 Å", "energy_meV_per_magnetic_atom": -3.4}, {"order": "spins opposed in none of the Ce–Ce pairs at 4.46 Å, all at 5.12 Å, all at 6.61 Å, none at 6.65 Å and none at 8.36 Å", "energy_meV_per_magnetic_atom": -0.1}, {"order": "spins opposed in none of the Ce–Ce pairs at 4.46 Å, all at 5.12 Å, all at 6.61 Å, none at 6.65 Å and all at 8.36 Å", "energy_meV_per_magnetic_atom": -0.1}, {"order": "parallel spins", "energy_meV_per_magnetic_atom": 0}]}, "ground_state": {"method": "r²SCAN+rVV10", "program": "dft", "energy_above_hull_meV_per_atom": 0}, "notes_on_the_results": {"notes": ["By their coarse meshes of k-points, the list's energies can be several meV off.", "Spins are opposed in half of the Ce–Ce pairs at 4.46 Å and in half at 5.12 Å. The spins form alternating (110) layers, 4.6 Å apart. The pairs that S bridges at over 140° are Ce–S–Ce at 6.65 Å (143°), all opposed.", "This is the lowest state found from 11 collinear starts. The list's distances and energies, per Ce, are from rougher runs with fewer k-points, on the structure relaxed from parallel spins. With the full k-points, and relaxed only where that promised a gain, this state lies 3.2 meV per Ce below parallel spins. Relaxing this order promised next to no gain, so its structure is the one to which the parallel start relaxed. The list leaves out further states, from 0.0 up.", "Beside the open 4f shell of trivalent Ce, the gap in r²SCAN+rVV10 usually opens at the 4f levels, and one of this size was typically a third of HSE06's in our tests."]}}